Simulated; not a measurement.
{"kind": "the pinning of a ferroelectric domain wall by a point defect", "material": "GaN", "phase": "wurtzite (P6₃mc), whose non-polar parent has flat hexagonal layers. That phase is assumed, and needn't be the stable one, nor switch in practice", "condition": "on its own relaxed lattice", "wall": "180° wall on (21-30), an IDB* with a kink every 2½ cells, whose step moves those kinks", "defect": "a vacancy of N, with a charge of +3", "site": "at (0.667, 0.333, 0) of the non-polar parent's cell", "method": "Plane-wave PAW DFT at 0 K, with no applied field and no zero-point energy, in our DFT code, whose builds are named with the runs below. The main method is r²SCAN+rVV10, on whose forces the structures were relaxed. The periodic cell has 216 sites and two walls, and is 28 Å long. Its vectors are held at the clean cell's, midway through a step. The defect repeats every 8.4 Å along the wall, one to 87 Å², and every energy is for that area. A uniform background balances its charge, with no correction. Its images make a charged sheet, whose field can attract a wall that is more polarisable than a domain. One wall was put at 8 places, 1.0 Å apart. At each, the defect began on its own site, wherever the switching had carried that, and its diffusion wasn't searched. Deep in a domain the defect lies 8.7 Å or more from either wall. Each time DFT relaxed it, the learned potential PET-MAD then relaxed 11 shaken copies, and DFT tried the lowest other forms that it found, and those from the wall's other places, if any. A wall's stated distance leaves out any slide or lean of under a fifth of a step. At its lowest place, the host's moves and any empty site count from a clean cell whose wall lies only about there, which can shift them by 0.1 Å or more. A climbing elastic band joins each place to the next. It began on the clean wall's path, and on another too where PET-MAD found a lower one from other orders of the moving rows. The values in r²SCAN, PBEsol, LDA and HSE06 are single points on the main method's structures, stretched to each one's own lattice, which tend to agree better than separate relaxations would. Our DFT code's energies are on a shifted 2×2×1 k-mesh, at a cutoff of 540 eV (510 in HSE06). Its search for lower electronic states was on for each of those points. They began as closed shells, and all of the main method's were also tested with spin.", "numerical_checks": "For 55 cases in AlN, GaN and ZnO, a cell of 1.5 or 2 times the area, with longer columns, changed 54 bindings by 0.012 eV on average (7% of their mean size, and 0.15 eV at most, though some under 0.04 eV rose by half or more), and one by 0.22 eV, or 46% (GaN's N vacancy with a charge of +3, which took another form in the wider cell). But the barrier through the defect, less the clean wall's, fell in 46 of the 47 that have one, on average by about 100% of its mean size, and in nine enough to change its sign. For three defects in PbTiO₃, at 2.25 times the area, those two changes were 27% and 87%. For six at HfO₂'s Pbca wall, at twice the area, they were 7% and 104%, and for a charged vacancy the second changed sign. At another of HfO₂'s (010) walls three bindings fell by 8 to 38%, most for a charged vacancy that had held the wall partway through a step. So barriers, and such bindings, hold only for the cell that is named. Other walls of fluorites, and the niobates, hadn't been compared so. In 16 cases VASP's bindings on the same structures differed by 4% on average. Three times as many shaken copies changed none of 15 defects in AlN, HfO₂ and PbTiO₃ by over 1 meV, but shakes can miss a lower form altogether. Only fluorites can have had such starts, and the method says if they did. ", "series": ["The 180° wall on (21-30), an IDB* with a kink every 2½ cells, whose step moves those kinks, in GaN, on its own relaxed lattice, with a defect at (0.667, 0.333, 0) of the non-polar parent's cell, in a supercell of 216 sites, changing the defect"], "lab_check": "No measured barrier or binding energy was found, nor any directly measured wall energy, so those are unchecked. The main method met five of six marks on walls' structure and gap, which were set beforehand. At GaN's (10-10) wall one domain's Ga layers lie 7.5 pm along c from the other's N layers, against a measured 8 ± 1 (7% less), and the wall expands by 4.7 pm, against 0 ± 4, which is the miss (1.7% of the planes' spacing; Labat et al., doi:10.1021/acsnano.5b03857). That plane is lower than (11-20), as is seen. The gap there is unchanged within 0.4%, where luminescence suggests a fall of 0.55% (arXiv:1607.04036). That met its mark only barely, so small changes of a gap shouldn't be trusted. In GaN with 31% Sc, the steps between facing columns are 2% larger for the metals, and 15% smaller for N, than those imaged in a film that its authors modelled at that share (arXiv:2312.08645).", "doubts": ["Some of these results are doubtful; see the notes after them."], "frame": "The wall lies in the xy plane, with the domain A above it and B below, and a step moves it upwards, so that B grows. From the non-polar parent, A's cations are shifted against its anions towards +x, and B's towards −x, and at a 90° wall both towards +z as well. A row is a line of atoms along x.", "meanings": "The binding energy is how far the lowest of the wall's places lies below the defect deep in the domain that it prefers. It's about zero or negative for a defect that repels the wall. The highest climb is the largest rise from any place to a later one as the wall passes, where steps beyond those calculated are taken to have the clean barrier.", "binding_energy_eV": {"r²SCAN+rVV10": 0.463, "r²SCAN": 0.441, "PBEsol": 0.431, "LDA": 0.458, "HSE06": 0.437}, "energy_deep_in_B_less_that_deep_in_A_eV": {"r²SCAN+rVV10": 0.0, "r²SCAN": 0.0, "PBEsol": 0.0, "LDA": 0.001, "HSE06": -0.001}, "clean_wall's_barrier_eV": {"r²SCAN+rVV10": 1.138, "r²SCAN": 1.135, "PBEsol": 1.095, "LDA": 1.146, "HSE06": 1.137}, "barrier_of_the_step_through_the_defect_upwards_and_downwards_eV": {"r²SCAN+rVV10": [0.434, 0.447], "r²SCAN": [0.461, 0.475], "PBEsol": [0.409, 0.42], "LDA": [0.428, 0.44], "HSE06": [0.476, 0.491]}, "highest_climb_to_pass_the_defect_upwards_and_downwards_eV": {"r²SCAN+rVV10": [1.6, 1.63], "PBEsol": [1.526, 1.526], "LDA": [1.604, 1.603]}, "as_the_wall_passes": {"states": ["defect deep in A", "wall 3.8 Å below the defect", "top of band 1", "wall 2.8 Å below the defect", "top of band 2", "wall 1.7 Å below the defect", "top of band 3", "wall 0.7 Å below the defect", "top of band 4", "wall 0.3 Å above the defect", "top of band 5", "wall 1.4 Å above the defect", "top of band 6", "wall 2.4 Å above the defect", "top of band 7", "wall 3.5 Å above the defect", "defect deep in B"], "energies_eV": {"r²SCAN+rVV10": [0.0, -0.031, 1.167, 0.057, 1.14, 0.013, 0.785, -0.363, 0.071, -0.376, 0.612, -0.463, 0.717, 0.057, 1.062, -0.161, 0.0], "r²SCAN": [0.0, -0.032, 1.32, 0.218, 1.299, 0.174, 0.813, -0.335, 0.126, -0.349, 0.627, -0.441, 0.741, 0.213, 1.058, -0.164, 0.0], "PBEsol": [0.0, -0.028, 1.054, -0.012, 1.027, -0.059, 0.736, -0.342, 0.066, -0.354, 0.6, -0.431, 0.675, -0.016, 1.022, -0.146, 0.0], "LDA": [0.0, -0.027, 0.99, -0.136, 0.955, -0.187, 0.761, -0.368, 0.059, -0.38, 0.626, -0.458, 0.702, -0.139, 1.067, -0.147, 0.001], "HSE06": [0.0, -0.036, 2.274, 1.202, 2.293, 1.167, 0.867, -0.309, 0.167, -0.324, 0.622, -0.438, 0.782, 1.186, 1.067, -0.176, -0.001]}}, "in_r²SCAN+rVV10": {"clean_wall_energy_mJ_per_m2": 390, "single_domain": {"lattice_Å": {"a": 3.177, "c": 5.174}, "change_of_polarisation_as_the_wall_passes_by_Berry_phases_µC_per_cm2": 268.4}, "deep_in_A": {"a vacancy of N": {"distances_of_the_nearest_counter_ions_from_the_empty_site_Å": [2.33, 2.35, 2.36, 2.36, 3.25]}, "furthest_move_of_a_host_atom": "Ga, by 0.42 Å"}, "deep_in_B": {"a vacancy of N": {"distances_of_the_nearest_counter_ions_from_the_empty_site_Å": [2.33, 2.35, 2.35, 2.36, 3.25]}, "furthest_move_of_a_host_atom": "Ga, by 0.42 Å"}, "at_the_lowest_of_the_wall's_places": {"a vacancy of N": {"distances_of_the_nearest_counter_ions_from_the_empty_site_Å": [2.27, 2.29, 2.31, 2.48, 3.22]}, "furthest_move_of_a_host_atom": "Ga, by 0.50 Å"}}, "from_the_last_filled_level_to_the_first_empty_one_on_the_k-mesh_deep_in_A_deep_in_B_and_at_the_lowest_place_eV": {"about": "The charged sheet bends the bands across this cell, which can narrow these by 1 eV or more, and in a squat cell its images can widen them. So they're neither the crystal's gap nor a lone defect's level.", "r²SCAN+rVV10": [0.2, 0.2, 0.23], "HSE06": [0.8, 0.8, 0.86], "with_the_walls_and_no_defect": {"r²SCAN+rVV10": 3.39, "HSE06": 4.23}}, "structure_in_r²SCAN+rVV10": {"about": "The atoms within 3.9 Å of the defect at the lowest of the wall's places, in Å from it.", "atoms": ["Ga -0.749 -2.113 -0.381", "Ga 0.177 0.709 2.172", "Ga -0.747 1.434 -1.644", "Ga 2.479 0.027 0.057", "N 2.024 0.593 1.793", "N 0.029 -2.364 -2.058", "N -2.588 -1.781 -0.316", "N 0.031 0.600 -3.100", "N -2.588 1.216 -1.358", "N 0.020 -2.993 1.057", "N 0.027 3.017 -1.012", "N 2.615 -1.802 -0.311", "N 2.613 1.231 -1.367", "Ga -3.225 0.011 0.005", "N -0.547 2.400 2.203", "N -0.572 -0.611 3.216", "N -3.132 0.607 1.827", "Ga -0.602 3.608 0.717", "Ga 1.992 -2.383 -2.076", "Ga -0.640 -1.188 -3.493", "Ga 1.990 0.609 -3.126", "Ga 1.984 3.026 -1.018", "Ga 2.008 -3.004 1.068", "Ga 0.077 -2.395 2.939"]}, "notes_on_the_results": {"doubts": ["In r²SCAN+rVV10 the filled and empty levels of one structure lie only 0.03 eV apart, so its charges may not be where they are named.", "In r²SCAN+rVV10 the cell's moment differs by 2.0 µB between the structures.", "In r²SCAN+rVV10 our DFT code warned of no_initial_moments.", "In r²SCAN the filled and empty levels of one structure lie only 0.01 eV apart, so its charges may not be where they are named.", "In PBEsol the filled and empty levels of one structure lie only 0.00 eV apart, so its charges may not be where they are named.", "In LDA the filled and empty levels of one structure lie only 0.00 eV apart, so its charges may not be where they are named.", "In HSE06 the filled and empty levels of one structure lie only 0.02 eV apart, so its charges may not be where they are named.", "In HSE06 our DFT code warned of excitonic_instability and gap_may_close."]}, "run_times": ["r²SCAN+rVV10 relaxation of the unit cell in our DFT code, with starts or steps proposed by the learned potential PET-MAD, and its Berry phases (4 atoms): 25 s on 8 vCPUs (AMD EPYC).", "r²SCAN+rVV10 relaxations and elastic bands of a clean wall in our DFT code, with starts or steps proposed by the learned potential PET-MAD (108 atoms): 1,706 s on 8 vCPUs (AMD EPYC).", "r²SCAN+rVV10 single points in our DFT code, with a search for lower electronic states (108 atoms): 219 s on 8 vCPUs (AMD EPYC).", "r²SCAN+rVV10 relaxations and elastic bands of the clean wall in the defect's cell, in our DFT code, with starts or steps proposed by the learned potential PET-MAD (216 atoms): 3,558 s on 32 vCPUs (AMD EPYC).", "r²SCAN+rVV10 relaxations of the defect with the wall at one place, in our DFT code, with starts or steps proposed by the learned potential PET-MAD, 10 runs (215 atoms): 173 to 1,523 s each on 16 vCPUs (AMD EPYC).", "r²SCAN+rVV10 relaxations in our DFT code, where the defect's forms at the wall's places differed, from each other's (215 atoms): 6,516 s on 16 vCPUs (AMD EPYC).", "r²SCAN+rVV10 elastic bands of one step of the wall, in our DFT code, with starts or steps proposed by the learned potential PET-MAD, 7 runs (215 atoms): 1,776 to 5,055 s each on 16 vCPUs (AMD EPYC, Intel Xeon).", "r²SCAN+rVV10 single points in our DFT code, with a search for lower electronic states, 2 runs (215 to 216 atoms): 608 to 12,084 s each on 16 vCPUs (AMD EPYC).", "r²SCAN relaxation of the unit cell in our DFT code, with starts or steps proposed by the learned potential PET-MAD, and its Berry phases (4 atoms): 25 s on 8 vCPUs (AMD EPYC).", "r²SCAN single points in our DFT code, with a search for lower electronic states, 2 runs (215 to 216 atoms): 405 to 1,818 s each on 16 vCPUs (AMD EPYC, Intel Xeon).", "PBEsol relaxation of the unit cell in our DFT code, with starts or steps proposed by the learned potential PET-MAD, and its Berry phases (4 atoms): 22 s on 8 vCPUs (AMD EPYC).", "PBEsol single points in our DFT code, with a search for lower electronic states, 2 runs (215 to 216 atoms): 394 to 1,506 s each on 16 vCPUs (AMD EPYC, Intel Xeon).", "LDA relaxation of the unit cell in our DFT code, with starts or steps proposed by the learned potential PET-MAD, and its Berry phases (4 atoms): 28 s on 8 vCPUs (AMD EPYC).", "LDA single points in our DFT code, with a search for lower electronic states, 2 runs (215 to 216 atoms): 319 to 787 s each on 16 vCPUs (AMD EPYC).", "HSE06 relaxation of the unit cell in our DFT code, with starts or steps proposed by the learned potential PET-MAD (4 atoms): 28 s on 8 vCPUs (AMD EPYC).", "HSE06 single points in our DFT code, with a search for lower electronic states, 2 runs (215 to 216 atoms): 190 to 482 s each on one H200."]}